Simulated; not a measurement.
{"formula": "Nb2MoSe2S4", "space_group": "Cm", "property": "relaxed structure and formation energy", "method": {"name": "r²SCAN+rVV10", "program": "dft", "known_error": "On layered crystals in our tests, it missed measured formation enthalpies by 0.08 eV per atom and volumes by 1.9% on average. Its competing phases and elements may have used any of our builds. Put on one zero, their energies agreed within 0.13 meV per atom in nine of ten, but about one magnetic run in fifty ended in another state."}, "notes": ["A learned potential took the relaxation's first steps, and DFT finished it. No distortion of lower symmetry was looked for, except any that an order of spins or orbitals brings, so the crystal may be unstable against one.", "The hull is built from a list of measured and predicted phases of these elements, in the same method. Most of those were relaxed by a learned potential and then loosely by DFT, which in a few left the potential's cell as it was.", "In our tests the cohesive energies of 22 transition metals missed by 0.4 eV per atom on average, and a compound carries its elements' errors in proportion.", "A label such as Nb1 counts that element's sites, in the structure's order.", "The formation energy is relative to bcc Nb, bcc Mo, trigonal Se and orthorhombic S₈.", "Our list of phases has no other structure of this formula, so none was compared."], "caution": "Some of these results are doubtful; see the notes after them.", "structure": {"cell": {"a": 5.771, "b": 3.328, "c": 18.847, "beta": 95.9}, "sites": [["Nb", "2a", 0, 0, 0], ["Nb", "2a", 0.4358, 0, 0.3295], ["Mo", "2a", 0.2168, 0, 0.6629], ["Se", "2a", 0.8541, 0, 0.5751], ["Se", "2a", 0.9131, 0, 0.7507], ["S", "2a", 0.0761, 0, 0.2462], ["S", "2a", 0.1318, 0, 0.4129], ["S", "2a", 0.304, 0, 0.9165], ["S", "2a", 0.3597, 0, 0.0832]], "relaxed_in": "r²SCAN+rVV10", "before_relaxation": {"source": "a calculated one from the Alexandria database", "space_group": "P3m1", "cell": {"a": 3.346, "c": 21.041}, "sites": [["Nb", "1a", 0, 0, 0], ["Nb", "1b", "1/3", "2/3", 0.321], ["Mo", "1a", 0, 0, 0.6492], ["Se", "1b", "1/3", "2/3", 0.57], ["Se", "1b", "1/3", "2/3", 0.7284], ["S", "1a", 0, 0, 0.2464], ["S", "1a", 0, 0, 0.3957], ["S", "1b", "1/3", "2/3", 0.0745], ["S", "1b", "1/3", "2/3", 0.9253]]}}, "values": {"formation_energy_eV_per_atom": -1.07, "energy_above_hull_meV_per_atom": 12, "cohesive_energy_eV_per_atom": 5.21, "band_gap_eV": 0.0, "states_at_fermi_level_per_eV_per_atom": 0.21, "unenhanced_sommerfeld_coefficient_mJ_per_K2_per_mol_of_atoms": 0.5, "density_g_per_cm3": 5.24, "volume_Å3_per_atom": 20.0, "magnetic_order": "antiferromagnetic", "kind_of_order_is_decided_in_this_method": true, "net_moment_μB_per_formula_unit": 0.0, "dimensions_of_bonding": 2, "is_polar": true, "nearest_neighbours_Å": {"Nb–S": 2.47, "Mo–Se": 2.53}, "neighbours": {"Nb1 and Nb2": "6 S at 2.47 to 2.48 Å and 6 Nb at 3.33 Å [NbS₆ trigonal prism]", "Mo": "6 Se at 2.53 Å and 6 Mo at 3.33 Å [MoSe₆ trigonal prism]", "Se1 and Se2": "3 Mo at 2.53 Å", "S1, S2, S3 and S4": "3 Nb at 2.47 to 2.48 Å"}, "lowest_mixture_of_other_formulas": [{"formula": "Nb3S5", "space_group": "P1", "share_of_atoms": 0.444, "formation_energy_eV_per_atom": -1.335, "structure_is_from": "the Materials Project"}, {"formula": "NbSe3", "space_group": "P2_1/m", "share_of_atoms": 0.222, "formation_energy_eV_per_atom": -0.801, "structure_is_from": "the Materials Project"}, {"formula": "MoS2", "space_group": "P6_3/mmc", "share_of_atoms": 0.208, "formation_energy_eV_per_atom": -0.991, "structure_is_from": "the Materials Project"}, {"formula": "Mo3Se4S2", "space_group": "Cmcm", "share_of_atoms": 0.125, "formation_energy_eV_per_atom": -0.834, "structure_is_from": "our own calculations"}], "energy_above_that_mixture_meV_per_atom": 12}, "notes_on_the_results": {"notes": ["The states at the Fermi level are averaged over about 0.1 eV. Its bands overlap so little that this average may be what gives it most of them, so they and the Sommerfeld coefficient are only rough.", "The crystal's structure is within 0.1 Å of space group R3m.", "The crystal's relaxation began in space group P3m1 with 9 atoms in the primitive cell, and didn't keep that symmetry.", "Through its 6 S, each Nb shares edges with 6 Nb. Through its 6 Se, Mo shares edges with 6 Mo.", "The strongest bonds, judged by their lengths, form layers, and the shortest contact between those is Se–S at 3.60 Å.", "DFT often gives a metal weak moments that the real one lacks, so this one's may not be real.", "It has no gap, as the valence and conduction bands overlap, by at least 0.13 eV."]}, "run_times": {"relaxation_and_ground_state": ["The learned potential PET-MAD, first guess at the structure, which DFT may not use (9 atoms): 17 s on 4 vCPUs (AMD EPYC).", "r²SCAN+rVV10 single point, 14 runs (9 atoms): from 10 s (225 k-points, light settings) to 23 s (216 k-points, spin-polarised, light settings) on 4 vCPUs (AMD EPYC), summing to 4.5 min.", "r²SCAN+rVV10 single point, 24 runs (spin-polarised, light settings): from 9 s (9 atoms, 288 k-points) to 95 s (36 atoms, 144 k-points) on 16 vCPUs (AMD EPYC), summing to 15 min.", "r²SCAN+rVV10 relaxation, 15 runs (spin-polarised): from 19 s (9 atoms, 242 k-points, 7 steps) to 5.0 min (36 atoms, 75 k-points, 10 steps) on 16 vCPUs (AMD EPYC), summing to 22 min.", "r²SCAN+rVV10 single point with band energies, 3 runs (36 atoms, 160 k-points, spin-polarised): from 2.5 min (bands at 15 k-points) to 4.6 min (bands at 111 k-points) on 16 vCPUs (AMD EPYC), summing to 10 min.", "Together these used 13 vCPU-hours."]}}